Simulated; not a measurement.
{"formula": "Cd2UO5", "space_group": "C2/c", "property": "relaxed structure and formation energy", "method": {"name": "r²SCAN", "program": "dft", "known_error": "On compounds of Pa to Cm in our tests, with or without rVV10, it missed over 50 measured formation enthalpies by 0.07 to 0.08 eV per atom and 147 volumes by 2.2% on average."}, "notes": ["The values with spin–orbit coupling rest on a further run, with no atom moved. All the others leave it out. With Pa to Cm we haven't tested the coupling's effect on the formation energy against measurement, and it can differ much between functionals and between programs.", "The hull is built from a list of measured and predicted phases of these elements, in the same method. Most of those were relaxed by a learned potential and then loosely by DFT, which in a few left the potential's cell as it was.", "In our tests the cohesive energies of Th to Cm missed by up to 1 eV per atom.", "A label such as O1 counts that element's sites, in the structure's order.", "The formation energy is relative to hcp Cd, α-U and O₂ molecules.", "Our list of phases has no other structure of this formula, so none was compared.", "Uranium has no stable isotope, so this crystal is radioactive.", "Where empty 5f levels set the gap, that in r²SCAN can be far narrower than a hybrid functional's, and we haven't tested it against measurement.", "With spin–orbit coupling a gap in r²SCAN is usually too narrow, so it needn't be nearer the real one than the gap without."], "structure": {"cell": {"a": 11.642, "b": 5.368, "c": 8.045, "beta": 111.25}, "sites": [["Cd", "8f", 0.1503, 0.4813, 0.2776], ["U", "4a", 0, 0, 0], ["O", "4e", 0, 0.1943, 0.25], ["O", "8f", 0.0906, 0.2954, 0.9681], ["O", "8f", 0.1656, 0.1723, 0.6377]], "relaxed_in": "r²SCAN", "before_relaxation": {"source": "a calculated one from the Materials Project", "space_group": "C2/c", "cell": {"a": 11.544, "b": 5.381, "c": 8.216, "beta": 109.54}, "sites": [["Cd", "8f", 0.1661, 0.4624, 0.3177], ["U", "4a", 0, 0, 0], ["O", "4e", 0, 0.1939, 0.25], ["O", "8f", 0.1127, 0.2546, 0.9791], ["O", "8f", 0.1555, 0.2268, 0.6254]]}}, "values": {"formation_energy_eV_per_atom": -2.285, "energy_above_hull_meV_per_atom": 22, "cohesive_energy_eV_per_atom": 5.01, "band_gap_eV": 2.26, "gap_is_direct": true, "least_direct_gap_eV": 2.26, "density_g_per_cm3": 7.7, "volume_Å3_per_atom": 14.64, "magnetic_order": "none", "formation_energy_with_spin_orbit_eV_per_atom": -2.314, "band_gap_with_spin_orbit_eV": 1.98, "least_direct_gap_with_spin_orbit_eV": 1.98, "dimensions_of_bonding": 3, "is_polar": false, "nearest_neighbours_Å": {"U–O": 1.97, "Cd–O": 2.16}, "neighbours": {"Cd": "5 O at 2.16 to 2.53 Å [CdO₅ square pyramid; 1 more O at 3.03 Å]", "U": "6 O (2 at 1.97, 2 at 2.06 and 2 at 2.27 Å) [UO₆ octahedron, uneven bonds, angles 85 to 95°]", "O1": "2 U at 2.27 Å and 2 Cd at 2.28 Å", "O2": "1 U at 1.97 Å and 2 Cd at 2.24 and 2.53 Å", "O3": "1 U at 2.06 Å and 2 Cd at 2.16 and 2.21 Å"}, "shortest_distances_of_other_pairs_Å": {"Cd–Cd": 3.36, "Cd–U": 3.45}, "lowest_mixture_of_other_formulas": [{"formula": "CdUO4", "space_group": "Cmmm", "share_of_atoms": 0.75, "formation_energy_eV_per_atom": -2.658, "structure_is_from": "the Materials Project"}, {"formula": "CdO", "space_group": "Fm-3m", "share_of_atoms": 0.25, "formation_energy_eV_per_atom": -1.257, "structure_is_from": "the Materials Project"}], "energy_above_that_mixture_meV_per_atom": 22}, "notes_on_the_results": {"notes": ["DFT reaches this structure both by itself and after a learned potential has taken the relaxation's first steps. No distortion of lower symmetry was looked for, except any that an order of spins or orbitals brings, so the crystal may be unstable against one.", "Through its 5 O, Cd shares an edge with 1 U, and corners with 5 Cd (Cd–O–Cd 95 to 115°) and 4 U. Through its 6 O, U shares edges with 2 Cd, and corners with 8 Cd and 2 U (U–O–U 125°).", "The relaxed crystal is itself among the listed phases, one from the Materials Project, and the Materials Project or the COD lists a sample in its space group.", "No moments survive from a start with parallel spins.", "The band gap is direct, at the zone-boundary point k = (0.5, 0.5, 0). Here k is in the reciprocal axes of the conventional cell."]}, "run_times": {"relaxation_and_ground_state": ["r²SCAN single point, 3 runs (16 atoms): from 14 s (30 k-points) to 37 s (48 k-points, spin-polarised) on 4 vCPUs (AMD EPYC), summing to 85 s.", "r²SCAN single point (16 atoms, 200 k-points): 11 s on 16 vCPUs (AMD EPYC).", "r²SCAN relaxation (16 atoms, 45 k-points, 12 steps): 45 s on 16 vCPUs (AMD EPYC).", "r²SCAN relaxation (16 atoms, 30 k-points, 11 steps): 2.2 min on 4 vCPUs (AMD EPYC).", "r²SCAN single point with band energies (16 atoms, 45 k-points, bands at 91 k-points): 13 s on 16 vCPUs (AMD EPYC).", "r²SCAN single point with band energies (16 atoms, 45 k-points, bands at 7 k-points): 19 s on 4 vCPUs (AMD EPYC).", "r²SCAN+SOC single point with band energies, 2 runs (16 atoms, 30 k-points): 37 s (bands at 11 k-points) and 4.6 min (with a search for the band edges over many further k-points) on 16 vCPUs (AMD EPYC).", "Together these used 2.0 vCPU-hours."]}}